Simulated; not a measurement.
{"formula": "Na3Mg2NpO6", "space_group": "C2/m", "property": "magnetic ground state among collinear orders", "method": {"name": "r²SCAN+U (U = 1 eV on Np)", "program": "dft", "known_error": "Our tests don't give its error for the magnetic order of a compound of Np or Pu, and it can choose the wrong order, or give one to a crystal that really has none."}, "notes": ["The moments are spins alone, and a site's is that within a sphere whose radius is about 0.4 of its atom's shortest bond.", "A label such as O1 counts that element's sites, in the structure's order.", "The values with spin–orbit coupling rest on a further run, with no atom moved and the spins started along c. All the others leave it out. A small change in an actinide's spin doesn't show that the coupling matters little.", "The moments on neptunium are the spins alone, without the orbital moment, which opposes the spin and is usually as large or larger. The real moments on neptunium, and their order, may be quite different, or they may vanish.", "With spin–orbit coupling a gap in r²SCAN+U is usually too narrow, so it needn't be nearer the real one than the gap without."], "caution": "Some of these results are doubtful; see the notes after them.", "values": {"magnetic_order": "ferromagnetic", "kind_of_order_is_decided_in_this_method": false, "net_moment_μB_per_formula_unit": 2.0, "magnetisation_T": 0.16, "site_moments_μB": {"Np": 1.85, "O1": -0.04, "O2": -0.03}, "with_spin_orbit": {"sizes_of_spin_moments_μB": {"Np": 1.71}, "net_spin_moment_μB_per_formula_unit": 1.88}, "without_it_on_the_same_k_points": {"sizes_of_spin_moments_μB": {"Np": 1.85}, "net_spin_moment_μB_per_formula_unit": 2.0}, "list_of_orders": [{"order": "parallel spins", "energy_meV_per_magnetic_atom": 0}, {"order": "spins opposed in none of the Np–Np pairs at 5.49 Å, all at 5.71 Å and all at 6.57 Å", "energy_meV_per_magnetic_atom": 0.2}, {"order": "spins opposed in 2/3 of the Np–Np pairs at 5.49 Å, none at 5.71 Å and all at 6.57 Å", "energy_meV_per_magnetic_atom": 0.3}, {"order": "spins opposed in 2/3 of the Np–Np pairs at 5.49 Å, all at 5.71 Å and none at 6.57 Å", "energy_meV_per_magnetic_atom": 0.4}]}, "structure": {"cell": {"a": 5.497, "b": 9.509, "c": 5.707, "beta": 108.17}, "sites": [["Na", "2a", 0, 0, 0], ["Na", "4g", 0, 0.3245, 0], ["Mg", "4h", 0, 0.1669, 0.5], ["Np", "2d", 0, 0.5, 0.5], ["O", "4i", 0.235, 0, 0.707], ["O", "8j", 0.2373, 0.3337, 0.7081]], "relaxed_in": "r²SCAN+U (U = 1 eV on Np)", "starting_structure": "a calculated one from the Alexandria database"}, "ground_state": {"method": "r²SCAN+U", "program": "dft", "energy_above_hull_meV_per_atom": 44}, "notes_on_the_results": {"notes": ["By their coarse meshes of k-points, the list's energies can be several meV off.", "The lowest orders that were compared lie within 1 meV per magnetic atom of each other, so in this method the crystal would order only below about 10 K, if at all, unless other pairs of spins couple more strongly.", "The magnetic order is undecided, since the lowest states are too close to rank with confidence. One of them has opposed spins and no net moment, and the values are for another.", "This is the lowest state found from seven collinear starts. The list's distances and energies, per Np, are from rougher runs with fewer k-points, on the structure relaxed from parallel spins. With the full k-points, and relaxed only where that promised a gain, the best other state lies 0.1 meV per Np higher. In the rougher runs, an opposed order at +0.5 meV per Np has a gap in r²SCAN+U that is 0.12 eV wider than parallel spins'. The list leaves out further states, from +0.5 up.", "The electrons with a U may settle in several states, and this is the lowest that a search found in this cell."]}}